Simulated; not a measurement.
{"series": "Binding of C₂H₂O₂S²⁻, to give M(III) with 1 × thioglycolate, at a net charge of +1", "what_changes": "the element M", "about": "These values are gathered from the members' own records, and the series may have further members that aren't given here. A pair of members is compared in the methods that have both. The methods disagree on it if two put it in opposite orders, each by more than any stated margin, and it's otherwise too close to tell if one is within that margin. Signs are counted likewise. A percentage is null where the mean size is within the margin. Agreement between methods doesn't show that they're right.", "quantities": [{"quantity": "log₁₀ K of binding, with 12 outer waters", "methods_and_checks": ["Single points in def2-TZVPD and SMD water, with any CCSD(T) in a local approximation (DLPNO) and near its basis limit, on B3LYP-D4's structures and vibrations of the lowest forms that a learned potential proposed, at 25 °C. Any CCSD(T) has ωB97M-V's outer waters. All methods share their arrangements, which scatter by about 6 kJ/mol a solute, so small differences between members may be chance. Against 553 binding constants that were measured, or follow from measured constants, ωB97M-V's values with 12 outer waters were 2.5 powers of ten off on average (50% of their mean size), with a mean error of +1.8. The other methods' average misses were: PBE0-D3(BJ) 3.3, r²SCAN-D4 2.9, CCSD(T) 2.5 (on 131). Between like-charged cases that differ only in the ion or the ligand, the 2741 changes were off by 67% of their measured mean size, and 92% of the 1754 of a power of ten or more had the right sign. Within one oxidation state, the 2708 changes were off by 67% of their measured mean size, and 92% of the 1736 of a power of ten or more had the right sign. The check of ωB97M-V, whose marks were 2 powers of ten, 50% and 85%, was missed."], "members": [{"member": "Fe", "note": "[Fe(H₂O)₆]³⁺ + C₂H₂O₂S²⁻ ⇌ [Fe(C₂H₂O₂S)(H₂O)₄]⁺ + 2 H₂O.", "ωB97M-V": 16.9, "PBE0-D3(BJ)": 18.6, "r²SCAN-D4": 18.7}, {"member": "Ga", "note": "[Ga(H₂O)₆]³⁺ + C₂H₂O₂S²⁻ ⇌ [Ga(C₂H₂O₂S)(H₂O)₄]⁺ + 2 H₂O.", "ωB97M-V": 14.4, "PBE0-D3(BJ)": 15.8, "r²SCAN-D4": 14.2, "CCSD(T)": 17.5}, {"member": "Ru", "note": "[Ru(H₂O)₆]³⁺ + C₂H₂O₂S²⁻ ⇌ [Ru(C₂H₂O₂S)(H₂O)₄]⁺ + 2 H₂O.", "ωB97M-V": 23.2, "PBE0-D3(BJ)": 25.9, "r²SCAN-D4": 26.9}, {"member": "In", "note": "[In(H₂O)₆]³⁺ + C₂H₂O₂S²⁻ ⇌ [In(C₂H₂O₂S)(H₂O)₄]⁺ + 2 H₂O.", "ωB97M-V": 16.6, "PBE0-D3(BJ)": 18.1, "r²SCAN-D4": 16.5, "CCSD(T)": 19.0}], "agreement": {"margin": 0.5, "all methods": {"on_each_member's_sign": {"agree": 4, "disagree": 0}, "on_each_pair's_order": {"agree": 5, "disagree": 0, "too_close_to_tell": 1}}, "PBE0-D3(BJ) against ωB97M-V": {"on_each_member's_sign": {"agree": 4, "disagree": 0}, "on_each_pair's_order": {"agree": 5, "disagree": 0, "too_close_to_tell": 1}, "mean_difference": 1.83, "mean_absolute_difference_as_percent_of_the_mean_size": 10.3, "mean_absolute_difference_in_changes_between_members_as_percent_of_their_mean_size": 15.4}, "r²SCAN-D4 against ωB97M-V": {"on_each_member's_sign": {"agree": 4, "disagree": 0}, "on_each_pair's_order": {"agree": 5, "disagree": 0, "too_close_to_tell": 1}, "mean_difference": 1.3, "mean_absolute_difference_as_percent_of_the_mean_size": 8.2, "mean_absolute_difference_in_changes_between_members_as_percent_of_their_mean_size": 50.9}, "CCSD(T) against ωB97M-V": {"on_each_member's_sign": {"agree": 2, "disagree": 0}, "on_each_pair's_order": {"agree": 1, "disagree": 0}, "mean_difference": 2.75, "mean_absolute_difference_as_percent_of_the_mean_size": 17.7, "mean_absolute_difference_in_changes_between_members_as_percent_of_their_mean_size": 31.8}}}, {"quantity": "log₁₀ K of binding, with no outer waters", "methods_and_checks": ["Single points in def2-TZVPD and SMD water, with any CCSD(T) in a local approximation (DLPNO) and near its basis limit, on B3LYP-D4's structures and vibrations of the lowest forms that a learned potential proposed, at 25 °C. Each species' form was chosen by ωB97M-V, allowing for outer waters, and so needn't be its lowest without them, or in another method. Against 553 binding constants that were measured, or follow from measured constants, ωB97M-V's values with no outer waters were 9.3 powers of ten off on average (185% of their mean size), with a mean error of +9.3. The other methods' average misses were: PBE0-D3(BJ) 10.0, r²SCAN-D4 10.1, LC-ωPBE-D3(BJ) 10.4, CCSD(T) 9.1 (on 188). Between like-charged cases that differ only in the ion or the ligand, the 2741 changes were off by 121% of their measured mean size, and 93% of the 1754 of a power of ten or more had the right sign. Within one oxidation state, the 2708 changes were off by 120% of their measured mean size, and 93% of the 1736 of a power of ten or more had the right sign. The check of ωB97M-V, whose marks were 2 powers of ten, 50% and 85%, was missed."], "members": [{"member": "Fe", "note": "[Fe(H₂O)₆]³⁺ + C₂H₂O₂S²⁻ ⇌ [Fe(C₂H₂O₂S)(H₂O)₄]⁺ + 2 H₂O.", "ωB97M-V": 40.7, "PBE0-D3(BJ)": 44.1, "r²SCAN-D4": 45.6, "LC-ωPBE-D3(BJ)": 44.7}, {"member": "Ga", "note": "[Ga(H₂O)₆]³⁺ + C₂H₂O₂S²⁻ ⇌ [Ga(C₂H₂O₂S)(H₂O)₄]⁺ + 2 H₂O.", "ωB97M-V": 36.1, "PBE0-D3(BJ)": 37.7, "r²SCAN-D4": 36.6, "LC-ωPBE-D3(BJ)": 38.2, "CCSD(T)": 39.1}, {"member": "Ru", "note": "[Ru(H₂O)₆]³⁺ + C₂H₂O₂S²⁻ ⇌ [Ru(C₂H₂O₂S)(H₂O)₄]⁺ + 2 H₂O.", "ωB97M-V": 48.0, "PBE0-D3(BJ)": 52.0, "r²SCAN-D4": 53.6, "LC-ωPBE-D3(BJ)": 49.2}, {"member": "In", "note": "[In(H₂O)₆]³⁺ + C₂H₂O₂S²⁻ ⇌ [In(C₂H₂O₂S)(H₂O)₄]⁺ + 2 H₂O.", "ωB97M-V": 36.4, "PBE0-D3(BJ)": 38.3, "r²SCAN-D4": 37.7, "LC-ωPBE-D3(BJ)": 37.9, "CCSD(T)": 38.7}], "agreement": {"margin": 0.5, "all methods": {"on_each_member's_sign": {"agree": 4, "disagree": 0}, "on_each_pair's_order": {"agree": 5, "disagree": 0, "too_close_to_tell": 1}}, "PBE0-D3(BJ) against ωB97M-V": {"on_each_member's_sign": {"agree": 4, "disagree": 0}, "on_each_pair's_order": {"agree": 5, "disagree": 0, "too_close_to_tell": 1}, "mean_difference": 2.72, "mean_absolute_difference_as_percent_of_the_mean_size": 6.8, "mean_absolute_difference_in_changes_between_members_as_percent_of_their_mean_size": 21.7}, "r²SCAN-D4 against ωB97M-V": {"on_each_member's_sign": {"agree": 4, "disagree": 0}, "on_each_pair's_order": {"agree": 5, "disagree": 0, "too_close_to_tell": 1}, "mean_difference": 3.08, "mean_absolute_difference_as_percent_of_the_mean_size": 7.6, "mean_absolute_difference_in_changes_between_members_as_percent_of_their_mean_size": 47.2}, "LC-ωPBE-D3(BJ) against ωB97M-V": {"on_each_member's_sign": {"agree": 4, "disagree": 0}, "on_each_pair's_order": {"agree": 5, "disagree": 0, "too_close_to_tell": 1}, "mean_difference": 2.2, "mean_absolute_difference_as_percent_of_the_mean_size": 5.5, "mean_absolute_difference_in_changes_between_members_as_percent_of_their_mean_size": 22.5}, "CCSD(T) against ωB97M-V": {"on_each_member's_sign": {"agree": 2, "disagree": 0}, "on_each_pair's_order": {"agree": 0, "disagree": 0, "too_close_to_tell": 1}, "mean_difference": 2.65, "mean_absolute_difference_as_percent_of_the_mean_size": 7.3, "mean_absolute_difference_in_changes_between_members_as_percent_of_their_mean_size": null}}}, {"quantity": "the product's shortest bond from the centre to that ligand, in Å", "methods_and_checks": ["B3LYP-D4 in C-PCM water, with no outer waters. Each species' form was chosen by ωB97M-V, allowing for outer waters, and so needn't be its lowest without them, or in another method."], "members": [{"member": "Fe", "note": "In [Fe(C₂H₂O₂S)(H₂O)₄]⁺.", "B3LYP-D4": 1.981}, {"member": "Ga", "note": "In [Ga(C₂H₂O₂S)(H₂O)₄]⁺.", "B3LYP-D4": 1.955}, {"member": "Ru", "note": "In [Ru(C₂H₂O₂S)(H₂O)₄]⁺.", "B3LYP-D4": 2.037}, {"member": "In", "note": "In [In(C₂H₂O₂S)(H₂O)₄]⁺.", "B3LYP-D4": 2.175}]}]}